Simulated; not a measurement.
{"subject": "A step of wet etching: the Si–C bond of Si(OH)₃–CH₂SiH₃, attacked in water by two HF, with 3 further water molecules", "context": "The cluster is a free molecule that stands for one site of SiC or SiCO, with no lattice to hold it. The etchant is met in concentrated HF. Clusters and etchants are crossed systematically, so this needn't be a workable etch, and one step's rate isn't a film's etch rate.", "cluster_smiles": "O[Si:1](O)(O)[CH2:2][SiH3]", "etchant_smiles": "[FH:3].F", "numbered_atoms": "1 is the centre, 2 leaves it, and 3 or an atom like it attacks. Protons on N, O, S and halogens are free to move, so the names are of the starting forms.", "total_charge": 0, "method": {"search": "A learned potential (OrbMol-v2), with a correction for the solvent that we fitted to DFT, searched at random for the complexes, intermediates and saddles, with protons passing directly or by way of the other molecules. It kept only paths on which the named etchant breaks the named bond, though a water may bind the centre too, and which leave the cluster's other bonds whole. So an attack by another of the molecules, on another bond or on a capping group may be faster. Most of that search ran on a quicker network that we taught to copy the potential, which then refined the lowest. All structures are closed shells, so no path by way of radicals, or of the solid's own electrons and holes, was searched.", "structures_and_vibrations": "B3LYP-D4 in PySCF, in a C-PCM continuum of water with SMD's radii (but at least 2 Å for metals), then converged the lowest candidates, followed each saddle downhill to both its ends by relaxations in short steps, and gave the vibrations, by differences of its forces. Its basis is def2-SVP on H to F, and def2-TZVP on heavier atoms without the main groups' f functions, with diffuse functions on N, chalcogens and halogens. Every structure, vibration and energy here is from DFT or beyond. ", "energies": "Final energies are single points by PySCF, in the def2-TZVPD basis with density fitting, in SMD's continuum of water at 25 °C, with SMD18's radii for Br and I and at least 2 Å for each metal. Elements past Kr have def2's scalar-relativistic core potentials, and there is no other relativity, no spin–orbit coupling and no counterpoise correction. The second continuum is C-PCM, with 1.2 times the van der Waals radii (1.32 Å for H, and at least 2.4 Å for metals) and no surface tensions. The values in a vacuum are on the same structures. There most ions with two or more negative charges don't bind their last electrons, which only the basis holds in. CCSD(T) is a composite estimate of its basis limit in a vacuum, with ωB97M-V's solvation energy added: Hartree–Fock in quadruple zeta, MP2's correlation extrapolated from triple and quadruple zeta (both by PySCF), and Psi4's DLPNO-CCSD(T) less its local MP2 in triple zeta, with its normal cut-offs, but for a tight one on pairs and looser ones on triples. The bases are jun-cc-pV(n+d)Z for H, B to F and Al to Cl, cc-pwCVnZ for the d block, and aug-cc-pwCVnZ less its highest diffuse shell for the heavier p block, with core potentials from Cu on. The d block's outer cores and the heavier p block's d shells are correlated, and other cores are frozen. On 14 small reactions of ours, the local approximation was 0.014 eV (0.6% of their mean size) from canonical CCSD(T) on average, and at most 0.04 eV (3%), and bound every complex a little too weakly. ωB97M-V was repeated in def2-QZVPPD, as a check of the basis. Psi4 repeated ωB97M-V as a second code, with PCMSolver's IEF-PCM on the same spheres, in the median of five tilings. It began from PySCF's orbitals in a small basis, and took from PySCF SMD's surface tensions and any core potentials' integrals.", "charges_and_bond_orders": "Charges, Wiberg's bond orders (both in intrinsic atomic orbitals) and frontier levels are ωB97M-V's in SMD. Atoms are numbered by their lines in that point's own structure, and angles are in degrees.", "free_energies": "A free energy adds to each method's energy the zero-point and thermal terms of a rigid rotor and harmonic oscillator, with Grimme's free-rotor entropy for soft modes, at 1 mol/L. Each state is the lowest arrangement that was found for it, with no symmetry number or entropy of conformers, so values are for one bond. Changes of conformer and of hydrogen bonds, the moves of protons away from an intermediate's centre or within the reactants' and products' complexes, and a metal's uptake of water are all taken to be fast.", "barriers_and_rates": "The barrier is the largest rise in free energy along the path, from the separate reactants, their complex, or any intermediate that is reached before that rise's top. B3LYP-D4, with estimated thermal terms, judges which minima off the path are so reached. But where such a minimum seemed deep enough to raise the barrier, and its way in lay within about 30 kJ/mol of that top, ωB97M-V at 25 °C settles it for all methods. Every method's barrier is along the path that is lowest by ωB97M-V, which needn't be its own lowest. Rates are Eyring's, with no tunnelling or recrossing. The continuum is that of pure water at 25 °C at every temperature, which is a rough stand-in for a hot or concentrated bath, and its own entropy is counted in the energy. Bringing molecules together costs a gas's entropy here, so a barrier from the separate reactants probably grows too fast with temperature, by roughly 15 kJ/mol in 100 K, and these rates give no reliable activation energy."}, "known_errors": "These calculations missed their check against measurements, in every method. On 31 measured rates of molecules in water, ωB97M-V's barriers are 13 kJ/mol (17%) off on average, which is over a hundredfold in rate. It orders 49 of 53 clearly different pairs of molecules' rates rightly, but its differences are about as far off as the measured ones are large. Against 19 etch rates of Si, Ge and their compounds, each taken as one site's barrier, it's 27 kJ/mol (30%) off, and orders only 16 of 21 clear pairs rightly, so it doesn't predict selectivities. Its 22 activation energies are 30 kJ/mol (51%) too low on average. No molecule tested an oxidation, fluoride's attack on Si, or any bond of Si or Ge but Si–O, and nothing tested HfO₂, ZrO₂, a low-k film or any III–V compound but AlN. In our own tests, three new searches in place of the one, with an earlier and less thorough way of following them up, moved 102 barriers by 4 kJ/mol (6%) on average, 13 of them by over 10, and by at most 26. Converging and vibrating the structures again in a triple-zeta basis on every atom moved 21 smaller cases' barriers by 1.2 kJ/mol (1.4%) on average, and by at most 4. The forces leave out the grid's response. Adding it, on a finer grid, moved 34 structures' free energies by 0.3 kJ/mol on average (0.4% of a typical barrier), and by at most 3.", "separate_reactants": {"about": "The zero of every level is the cluster alone at 1 mol/L, and the etchant together with its waters at 1 mol/L, each in the continuum. That leaves out the coming together of HF and HF from a dilute bath, whose free energy is +4 kJ/mol by ωB97M-V at 1 mol/L, from three waters round each.", "cluster": {"centre": "Si2", "centre's_charge": 1.86, "centre's_neighbours": [{"atoms": "Si2–C5", "group": "CH₂(Si), which leaves", "length_ang": 1.842, "bond_order": 0.78, "charge": -1.14}, {"atoms": "Si2–O1", "group": "OH", "length_ang": 1.65, "bond_order": 0.75, "charge": -0.92, "hydrogen_bonds_accepted": 0, "angle_from_the_leaving_atom": 107}, {"atoms": "Si2–O3", "group": "OH", "length_ang": 1.645, "bond_order": 0.75, "charge": -0.92, "hydrogen_bonds_accepted": 0, "angle_from_the_leaving_atom": 108}, {"atoms": "Si2–O4", "group": "OH", "length_ang": 1.652, "bond_order": 0.75, "charge": -0.91, "hydrogen_bonds_accepted": 0, "angle_from_the_leaving_atom": 115}], "highest_filled_eV": -10.857, "lowest_empty_eV": 0.716}, "etchant_with_its_waters": {"molecules": "2 HF + 3 H₂O", "highest_filled_eV": -11.835}}, "mechanism": "associative: the centre takes a new group, and the bond breaks afterwards", "lowest_path_found": [{"point": "the reactants' complex", "molecules": "Si₂CH₈O₃ + HF₂⁻ + H₃O⁺ + 2 H₂O", "free_energy_at_25_C_kJ_per_mol": {"ωB97M-V": 23.2, "PBE0-D3(BJ)": 17.3, "r²SCAN-D4": 11.4, "LC-ωPBE-D3(BJ)": 24.5, "ωB97M-V in C-PCM": 28.9}, "energy_without_thermal_terms_by_ωB97M-V_kJ_per_mol": -43.4, "centre": "Si2", "centre's_charge": 1.84, "centre's_neighbours": [{"atoms": "Si2–C5", "group": "CH₂(Si), which leaves", "length_ang": 1.841, "bond_order": 0.8, "charge": -1.13}, {"atoms": "Si2–O1", "group": "OH", "length_ang": 1.636, "bond_order": 0.78, "charge": -0.93, "hydrogen_bonds_accepted": 0, "angle_from_the_leaving_atom": 111}, {"atoms": "Si2–O3", "group": "OH", "length_ang": 1.676, "bond_order": 0.67, "charge": -0.86, "hydrogen_bonds_accepted": 1, "angle_from_the_leaving_atom": 111}, {"atoms": "Si2–O4", "group": "OH", "length_ang": 1.64, "bond_order": 0.77, "charge": -0.93, "hydrogen_bonds_accepted": 0, "angle_from_the_leaving_atom": 109}]}, {"point": "saddle 1", "what": "Between the two ends of its descents, Si2–F7 forms.", "unstable_mode_per_cm": "139i", "that_mode_mostly_changes": ["Si2–F7"], "free_energy_at_25_C_kJ_per_mol": {"ωB97M-V": 63.9, "PBE0-D3(BJ)": 66.8, "r²SCAN-D4": 61.9, "LC-ωPBE-D3(BJ)": 66.0, "ωB97M-V in C-PCM": 72.4}, "energy_without_thermal_terms_by_ωB97M-V_kJ_per_mol": -4.8, "centre": "Si2", "centre's_charge": 1.82, "centre's_neighbours": [{"atoms": "Si2–C5", "group": "CH₂(Si), which leaves", "length_ang": 1.856, "bond_order": 0.77, "charge": -1.12}, {"atoms": "Si2–O1", "group": "OH", "length_ang": 1.657, "bond_order": 0.76, "charge": -0.91, "hydrogen_bonds_accepted": 0, "angle_from_the_leaving_atom": 120}, {"atoms": "Si2–O3", "group": "OH", "length_ang": 1.713, "bond_order": 0.61, "charge": -0.86, "hydrogen_bonds_accepted": 1, "angle_from_the_leaving_atom": 100}, {"atoms": "Si2–O4", "group": "OH", "length_ang": 1.674, "bond_order": 0.69, "charge": -0.88, "hydrogen_bonds_accepted": 1, "angle_from_the_leaving_atom": 117}, {"atoms": "Si2–F7", "group": "F", "length_ang": 2.213, "bond_order": 0.2, "charge": -0.65, "hydrogen_bonds_accepted": 1, "angle_from_the_leaving_atom": 85}]}, {"point": "intermediate 1", "what": "an adduct", "molecules": "Si₂CH₈O₃F⁻ + HF + H₃O⁺ + 2 H₂O", "free_energy_at_25_C_kJ_per_mol": {"ωB97M-V": 56.7, "PBE0-D3(BJ)": 58.3, "r²SCAN-D4": 49.5, "LC-ωPBE-D3(BJ)": 60.5, "ωB97M-V in C-PCM": 61.2}, "energy_without_thermal_terms_by_ωB97M-V_kJ_per_mol": -19.0, "centre": "Si2", "centre's_charge": 1.81, "centre's_neighbours": [{"atoms": "Si2–C5", "group": "CH₂(Si), which leaves", "length_ang": 1.873, "bond_order": 0.76, "charge": -1.11}, {"atoms": "Si2–O1", "group": "OH", "length_ang": 1.814, "bond_order": 0.51, "charge": -0.85, "hydrogen_bonds_accepted": 1, "angle_from_the_leaving_atom": 94}, {"atoms": "Si2–O3", "group": "OH", "length_ang": 1.694, "bond_order": 0.69, "charge": -0.87, "hydrogen_bonds_accepted": 1, "angle_from_the_leaving_atom": 122}, {"atoms": "Si2–O4", "group": "OH", "length_ang": 1.709, "bond_order": 0.64, "charge": -0.85, "hydrogen_bonds_accepted": 1, "angle_from_the_leaving_atom": 122}, {"atoms": "Si2–F8", "group": "F", "length_ang": 1.747, "bond_order": 0.45, "charge": -0.63, "hydrogen_bonds_accepted": 1, "angle_from_the_leaving_atom": 91}]}, {"point": "saddle 2", "what": "Between the two ends of its descents, Si2–C5 breaks and H21 moves from O11 to C5.", "unstable_mode_per_cm": "1190i", "that_mode_mostly_changes": ["C5–H21", "O11–H21"], "free_energy_at_25_C_kJ_per_mol": {"ωB97M-V": 164.6, "PBE0-D3(BJ)": 162.8, "r²SCAN-D4": 147.3, "LC-ωPBE-D3(BJ)": 168.6, "ωB97M-V in C-PCM": 171.7}, "energy_without_thermal_terms_by_ωB97M-V_kJ_per_mol": 97.0, "centre": "Si2", "centre's_charge": 1.88, "centre's_neighbours": [{"atoms": "Si2–C5", "group": "CH₂(Si), which leaves", "length_ang": 2.13, "bond_order": 0.42, "charge": -1.14}, {"atoms": "Si2–O1", "group": "OH", "length_ang": 1.669, "bond_order": 0.72, "charge": -0.92, "hydrogen_bonds_accepted": 0, "angle_from_the_leaving_atom": 87}, {"atoms": "Si2–O3", "group": "OH", "length_ang": 1.686, "bond_order": 0.67, "charge": -0.87, "hydrogen_bonds_accepted": 1, "angle_from_the_leaving_atom": 89}, {"atoms": "Si2–O4", "group": "OH", "length_ang": 1.682, "bond_order": 0.68, "charge": -0.89, "hydrogen_bonds_accepted": 1, "angle_from_the_leaving_atom": 93}, {"atoms": "Si2–F7", "group": "F", "length_ang": 1.713, "bond_order": 0.5, "charge": -0.65, "hydrogen_bonds_accepted": 0, "angle_from_the_leaving_atom": 179}], "other_changing_bonds": [{"atoms": "C5–H21", "length_ang": 1.505, "bond_order": 0.32}, {"atoms": "O11–H21", "length_ang": 1.182, "bond_order": 0.47}]}, {"point": "the products' complex", "molecules": "SiH₃O₃F + SiCH₆ + HF + 3 H₂O", "free_energy_at_25_C_kJ_per_mol": {"ωB97M-V": -79.0, "PBE0-D3(BJ)": -72.7, "r²SCAN-D4": -85.1, "LC-ωPBE-D3(BJ)": -69.2, "ωB97M-V in C-PCM": -78.8}, "energy_without_thermal_terms_by_ωB97M-V_kJ_per_mol": -134.3, "centre": "Si2", "centre's_charge": 2.0, "centre's_neighbours": [{"atoms": "Si2–C5", "group": "CH₃(Si), which leaves", "length_ang": 4.233, "bond_order": 0, "charge": -0.88}, {"atoms": "Si2–O1", "group": "OH", "length_ang": 1.647, "bond_order": 0.71, "charge": -0.88, "hydrogen_bonds_accepted": 1}, {"atoms": "Si2–O3", "group": "OH", "length_ang": 1.612, "bond_order": 0.8, "charge": -0.93, "hydrogen_bonds_accepted": 0}, {"atoms": "Si2–O4", "group": "OH", "length_ang": 1.611, "bond_order": 0.81, "charge": -0.94, "hydrogen_bonds_accepted": 0}, {"atoms": "Si2–F7", "group": "F", "length_ang": 1.607, "bond_order": 0.62, "charge": -0.59, "hydrogen_bonds_accepted": 0}], "imaginary_modes_counted_as_real_per_cm": ["20i"]}], "barrier": {"at_25_C_kJ_per_mol": {"ωB97M-V": 164.6, "PBE0-D3(BJ)": 162.8, "r²SCAN-D4": 147.3, "LC-ωPBE-D3(BJ)": 168.6, "ωB97M-V in C-PCM": 171.7}, "range_over_the_methods_kJ_per_mol": 24.4, "that_range_as_percent_of_ωB97M-V's_barrier": 15, "by_ωB97M-V_it_runs": "from the separate reactants to saddle 2", "its_parts_by_ωB97M-V_kJ_per_mol": {"energy_in_a_vacuum": 88.0, "the_continuum": 9.0, "zero_point_energy": 7.5, "thermal_enthalpy": -4.4, "minus_T_times_entropy": 64.5}, "the_same_rise_by_the_structures'_B3LYP-D4_kJ_per_mol": 188.4, "the_same_rise_in_repeats_kJ_per_mol": {"ωB97M-V/def2-QZVPPD": 167.3, "ωB97M-V by Psi4": 164.6}}, "rates": [{"celsius": 25, "barrier_by_ωB97M-V_kJ_per_mol": 164.6, "log10_of_the_rate_per_second_with_1_mol_per_L_of_etchant_with_its_parts_together": {"ωB97M-V": -16.0, "PBE0-D3(BJ)": -15.7, "r²SCAN-D4": -13.0, "LC-ωPBE-D3(BJ)": -16.7, "ωB97M-V in C-PCM": -17.3}}, {"celsius": 80, "barrier_by_ωB97M-V_kJ_per_mol": 176.6, "log10_of_the_rate_per_second_with_1_mol_per_L_of_etchant_with_its_parts_together": {"ωB97M-V": -13.3, "PBE0-D3(BJ)": -13.0, "r²SCAN-D4": -10.7, "LC-ωPBE-D3(BJ)": -13.8, "ωB97M-V in C-PCM": -14.3}}], "another_path": {"mechanism": "dissociative: the bond breaks before the new group binds", "points": ["the reactants' complex", {"point": "saddle 3", "what": "Between the two ends of its descents, H21 moves from F8 to O11 and H25 moves from O10 to C5.", "unstable_mode_per_cm": "1115i", "that_mode_mostly_changes": ["O10–H25", "C5–H25"], "free_energy_at_25_C_kJ_per_mol": {"ωB97M-V": 168.9, "PBE0-D3(BJ)": 155.3, "r²SCAN-D4": 139.7, "LC-ωPBE-D3(BJ)": 165.3, "ωB97M-V in C-PCM": 175.1}, "energy_without_thermal_terms_by_ωB97M-V_kJ_per_mol": 109.0, "centre": "Si2", "centre's_charge": 1.91, "centre's_neighbours": [{"atoms": "Si2–C5", "group": "CH₃(Si), which leaves", "length_ang": 1.94, "bond_order": 0.52, "charge": -1.13}, {"atoms": "Si2–O1", "group": "OH", "length_ang": 1.617, "bond_order": 0.81, "charge": -0.93, "hydrogen_bonds_accepted": 0, "angle_from_the_leaving_atom": 110}, {"atoms": "Si2–O3", "group": "OH", "length_ang": 1.611, "bond_order": 0.82, "charge": -0.93, "hydrogen_bonds_accepted": 0, "angle_from_the_leaving_atom": 109}, {"atoms": "Si2–O4", "group": "OH", "length_ang": 1.633, "bond_order": 0.77, "charge": -0.9, "hydrogen_bonds_accepted": 0, "angle_from_the_leaving_atom": 105}], "other_changing_bonds": [{"atoms": "C5–H25", "length_ang": 1.325, "bond_order": 0.47}, {"atoms": "F8–H21", "length_ang": 1.303, "bond_order": 0.28}, {"atoms": "O10–H25", "length_ang": 1.34, "bond_order": 0.31}, {"atoms": "O11–H21", "length_ang": 1.086, "bond_order": 0.55}]}, {"point": "intermediate 2", "what": "an intermediate with the bond whole", "molecules": "Si₂CH₉O₃⁺ + HF₂⁻ + 3 H₂O", "free_energy_at_25_C_kJ_per_mol": {"ωB97M-V": 140.7, "PBE0-D3(BJ)": 134.6, "r²SCAN-D4": 125.0, "LC-ωPBE-D3(BJ)": 143.8, "ωB97M-V in C-PCM": 142.3}, "energy_without_thermal_terms_by_ωB97M-V_kJ_per_mol": 89.0, "centre": "Si2", "centre's_charge": 1.96, "centre's_neighbours": [{"atoms": "Si2–C5", "group": "CH₃(Si), which leaves", "length_ang": 2.194, "bond_order": 0.26, "charge": -0.98}, {"atoms": "Si2–O1", "group": "OH", "length_ang": 1.589, "bond_order": 0.89, "charge": -0.92, "hydrogen_bonds_accepted": 0, "angle_from_the_leaving_atom": 102}, {"atoms": "Si2–O3", "group": "OH", "length_ang": 1.591, "bond_order": 0.89, "charge": -0.91, "hydrogen_bonds_accepted": 0, "angle_from_the_leaving_atom": 104}, {"atoms": "Si2–O4", "group": "OH", "length_ang": 1.6, "bond_order": 0.84, "charge": -0.9, "hydrogen_bonds_accepted": 1, "angle_from_the_leaving_atom": 101}]}, {"point": "held point 1", "what": "No lower saddle was found for this part, in which Si2–C5 breaks. In its place this is the structure relaxed with Si2–C5 held apart, from which DFT falls to the bonded side when it's let go.", "force_left_on_that_bond_eV_per_ang": 0.12, "free_energy_at_25_C_kJ_per_mol": {"ωB97M-V": 147.8, "PBE0-D3(BJ)": 143.8, "r²SCAN-D4": 132.0, "LC-ωPBE-D3(BJ)": 155.1, "ωB97M-V in C-PCM": 145.0}, "energy_without_thermal_terms_by_ωB97M-V_kJ_per_mol": 107.8, "centre": "Si2", "centre's_charge": 1.99, "centre's_neighbours": [{"atoms": "Si2–C5", "group": "CH₃(Si), which leaves", "length_ang": 3.466, "bond_order": 0, "charge": -0.9}, {"atoms": "Si2–O1", "group": "OH", "length_ang": 1.562, "bond_order": 1.02, "charge": -0.9, "hydrogen_bonds_accepted": 0, "angle_from_the_leaving_atom": 105}, {"atoms": "Si2–O3", "group": "OH", "length_ang": 1.577, "bond_order": 0.93, "charge": -0.89, "hydrogen_bonds_accepted": 1, "angle_from_the_leaving_atom": 81}, {"atoms": "Si2–O4", "group": "OH", "length_ang": 1.568, "bond_order": 0.98, "charge": -0.9, "hydrogen_bonds_accepted": 0, "angle_from_the_leaving_atom": 86}]}, {"point": "intermediate 3", "what": "an intermediate with the bond broken and nothing in its place", "molecules": "SiH₃O₃⁺ + SiCH₆ + HF₂⁻ + 3 H₂O", "free_energy_at_25_C_kJ_per_mol": {"ωB97M-V": 120.2, "PBE0-D3(BJ)": 110.1, "r²SCAN-D4": 99.1, "LC-ωPBE-D3(BJ)": 123.2, "ωB97M-V in C-PCM": 118.5}, "energy_without_thermal_terms_by_ωB97M-V_kJ_per_mol": 68.7, "centre": "Si2", "centre's_charge": 1.91, "centre's_neighbours": [{"atoms": "Si2–C5", "group": "CH₃(Si), which leaves", "length_ang": 3.91, "bond_order": 0, "charge": -0.89}, {"atoms": "Si2–O1", "group": "OH", "length_ang": 1.592, "bond_order": 0.85, "charge": -0.91, "hydrogen_bonds_accepted": 1, "angle_from_the_leaving_atom": 66}, {"atoms": "Si2–O3", "group": "OH", "length_ang": 1.581, "bond_order": 0.91, "charge": -0.92, "hydrogen_bonds_accepted": 0, "angle_from_the_leaving_atom": 105}, {"atoms": "Si2–O4", "group": "OH", "length_ang": 1.587, "bond_order": 0.9, "charge": -0.91, "hydrogen_bonds_accepted": 0, "angle_from_the_leaving_atom": 127}]}, {"point": "saddle 4", "what": "Between the two ends of its descents, Si2–F8 forms.", "unstable_mode_per_cm": "63i", "that_mode_mostly_changes": ["Si2–F8"], "free_energy_at_25_C_kJ_per_mol": {"ωB97M-V": 131.8, "PBE0-D3(BJ)": 130.6, "r²SCAN-D4": 113.5, "LC-ωPBE-D3(BJ)": 141.0, "ωB97M-V in C-PCM": 128.6}, "energy_without_thermal_terms_by_ωB97M-V_kJ_per_mol": 76.0, "centre": "Si2", "centre's_charge": 1.89, "centre's_neighbours": [{"atoms": "Si2–C5", "group": "CH₃(Si), which leaves", "length_ang": 3.661, "bond_order": 0, "charge": -0.9}, {"atoms": "Si2–O1", "group": "OH", "length_ang": 1.591, "bond_order": 0.88, "charge": -0.92, "hydrogen_bonds_accepted": 0, "angle_from_the_leaving_atom": 78}, {"atoms": "Si2–O3", "group": "OH", "length_ang": 1.603, "bond_order": 0.84, "charge": -0.9, "hydrogen_bonds_accepted": 0, "angle_from_the_leaving_atom": 139}, {"atoms": "Si2–O4", "group": "OH", "length_ang": 1.587, "bond_order": 0.88, "charge": -0.92, "hydrogen_bonds_accepted": 0, "angle_from_the_leaving_atom": 73}, {"atoms": "Si2–F8", "group": "F", "length_ang": 2.941, "bond_order": 0.05, "charge": -0.6, "hydrogen_bonds_accepted": 3, "angle_from_the_leaving_atom": 141}]}, "the products' complex"], "barrier_at_25_C_kJ_per_mol": {"ωB97M-V": 168.9, "PBE0-D3(BJ)": 155.3, "r²SCAN-D4": 139.7, "LC-ωPBE-D3(BJ)": 165.3, "ωB97M-V in C-PCM": 175.1}}, "a_third_path": {"mechanism": "direct: no adduct of the new group was found to lie on the path", "points": ["the reactants' complex", "saddle 3", "intermediate 2", {"point": "saddle 5", "what": "Between the two ends of its descents, Si2–F7 forms, Si2–C5 breaks and H20 moves from F7 to F8.", "unstable_mode_per_cm": "88i", "that_mode_mostly_changes": ["Si2–F7", "Si2–C5"], "free_energy_at_25_C_kJ_per_mol": {"ωB97M-V": 145.4, "PBE0-D3(BJ)": 146.9, "r²SCAN-D4": 129.9, "LC-ωPBE-D3(BJ)": 154.9, "ωB97M-V in C-PCM": 148.3}, "energy_without_thermal_terms_by_ωB97M-V_kJ_per_mol": 89.3, "centre": "Si2", "centre's_charge": 1.95, "centre's_neighbours": [{"atoms": "Si2–C5", "group": "CH₃(Si), which leaves", "length_ang": 2.277, "bond_order": 0.22, "charge": -0.96}, {"atoms": "Si2–O1", "group": "OH", "length_ang": 1.588, "bond_order": 0.89, "charge": -0.92, "hydrogen_bonds_accepted": 0, "angle_from_the_leaving_atom": 100}, {"atoms": "Si2–O3", "group": "OH", "length_ang": 1.597, "bond_order": 0.86, "charge": -0.92, "hydrogen_bonds_accepted": 0, "angle_from_the_leaving_atom": 96}, {"atoms": "Si2–O4", "group": "OH", "length_ang": 1.588, "bond_order": 0.88, "charge": -0.92, "hydrogen_bonds_accepted": 0, "angle_from_the_leaving_atom": 98}, {"atoms": "Si2–F7", "group": "FH", "length_ang": 2.928, "bond_order": 0.05, "charge": -0.58, "hydrogen_bonds_accepted": 1, "angle_from_the_leaving_atom": 179}], "other_changing_bonds": [{"atoms": "F7–H20", "length_ang": 1.074, "bond_order": 0.48}, {"atoms": "F8–H20", "length_ang": 1.228, "bond_order": 0.34}]}, "the products' complex"], "barrier_at_25_C_kJ_per_mol": {"ωB97M-V": 168.9, "PBE0-D3(BJ)": 155.3, "r²SCAN-D4": 139.7, "LC-ωPBE-D3(BJ)": 165.3, "ωB97M-V in C-PCM": 175.1}}, "other_minima": [{"point": "intermediate 4", "what": "an adduct", "molecules": "Si₂CH₉O₃F + HF + 3 H₂O", "free_energy_at_25_C_kJ_per_mol": {"ωB97M-V": 25.4, "PBE0-D3(BJ)": 31.2, "r²SCAN-D4": 25.2, "LC-ωPBE-D3(BJ)": 31.6, "ωB97M-V in C-PCM": 26.7}, "energy_without_thermal_terms_by_ωB97M-V_kJ_per_mol": -47.6, "centre": "Si2", "centre's_charge": 1.83, "centre's_neighbours": [{"atoms": "Si2–C5", "group": "CH₂(Si), which leaves", "length_ang": 1.867, "bond_order": 0.75, "charge": -1.12}, {"atoms": "Si2–O1", "group": "OH", "length_ang": 1.674, "bond_order": 0.72, "charge": -0.92, "hydrogen_bonds_accepted": 0, "angle_from_the_leaving_atom": 121}, {"atoms": "Si2–O3", "group": "OH₂", "length_ang": 1.918, "bond_order": 0.38, "charge": -0.72, "hydrogen_bonds_accepted": 0, "angle_from_the_leaving_atom": 90}, {"atoms": "Si2–O4", "group": "OH", "length_ang": 1.689, "bond_order": 0.68, "charge": -0.86, "hydrogen_bonds_accepted": 1, "angle_from_the_leaving_atom": 119}, {"atoms": "Si2–F7", "group": "F", "length_ang": 1.718, "bond_order": 0.5, "charge": -0.65, "hydrogen_bonds_accepted": 0, "angle_from_the_leaving_atom": 95}]}], "net_reaction": {"about": "That bond's reaction with the neutral reagent, between separate molecules in the continuum with no explicit water, each at 1 mol/L but for water, which is pure. Against eight measured equilibria, ωB97M-V's net reactions are 28 kJ/mol (109%) too favourable for the four in which HF replaces a borate's OH, and 6 (47%) off on average for the rest. Against the NBS tables (Wagman et al., J. Phys. Chem. Ref. Data 11, Suppl. 2, 1982), ωB97M-V in SMD hydrates a lone HF 14 kJ/mol (43%) too weakly, and a water 4 kJ/mol (16%) too strongly, which by itself makes the side with HF too high.", "smiles": "F + O[Si](O)(O)C[SiH3] >> C[SiH3] + O[Si](O)(O)F", "free_energy_at_25_C_kJ_per_mol": {"ωB97M-V": -129.9, "PBE0-D3(BJ)": -123.0, "r²SCAN-D4": -136.6, "LC-ωPBE-D3(BJ)": -122.5, "CCSD(T)": -131.2, "ωB97M-V in C-PCM": -133.5}, "energy_without_thermal_terms_by_ωB97M-V_kJ_per_mol": -122.9}, "other_saddles_or_held_points": {"about": "These are the structures' own B3LYP-D4 energies, with no thermal terms, above the reactants' complex. None is on the paths above.", "list": [{"between": ["the reactants' complex", "intermediate 4"], "is_a_saddle": true, "energy_kJ_per_mol": 59.5, "changing_bonds_ang": ["Si–F 2.48", "O–H 1.07", "O–H 1.40"]}, {"between": ["the reactants' complex", "an adduct"], "is_a_saddle": true, "energy_kJ_per_mol": 103.0, "changing_bonds_ang": ["O–Si 1.76", "Si–O 1.74", "Si–O 1.89", "O–H 1.04", "O–H 1.50"]}, {"between": ["the products' complex", "an intermediate with the bond broken and nothing in its place"], "is_a_saddle": true, "energy_kJ_per_mol": 131.6, "changing_bonds_ang": ["O–H 1.02", "Si–F 2.76", "F–H 1.00", "O–H 1.46", "O–H 1.56"]}, {"between": ["intermediate 3", "an intermediate with the bond broken and nothing in its place"], "is_a_saddle": true, "energy_kJ_per_mol": 142.9, "changing_bonds_ang": ["O–H 1.64", "F–H 1.05", "F–H 1.25", "O–H 1.04", "O–H 1.50"]}, {"between": ["the reactants' complex", "an intermediate with the bond broken and nothing in its place"], "is_a_saddle": true, "energy_kJ_per_mol": 166.3, "changing_bonds_ang": ["Si–C 1.96", "C–H 1.22", "F–H 2.00", "F–H 1.40"]}, {"between": ["the products' complex", "intermediate 4"], "is_a_saddle": true, "energy_kJ_per_mol": 178.2, "changing_bonds_ang": ["Si–C 2.02", "O–H 1.56", "C–H 1.26", "F–H 1.12", "O–H 1.23", "O–H 1.44"]}]}, "starts_in_the_search": 7960, "series": ["Si–CH₂SiH₃, with OH or F on the centre, in which what changes is the number of F groups on the centre", "Si(OH)₃ bound to a bridging C, in which what changes is the group that leaves", "Si(OH)–CH₂SiH₃, with OH or CH₂SiH₃ on the centre, in which what changes is the number of CH₂SiH₃ groups on the centre", "Si(OH)₃ bound to SiH₃ through a bridge, in which what changes is the bridge", "Si(OH)₃–CH₂SiH₃ with each etchant"], "structures_ang": {"the separate cluster": ["O -1.089 -1.054 -1.231", "Si 0.405 -0.538 -0.759", "O 1.176 -1.625 0.206", "O 1.382 -0.367 -2.080", "C 0.154 1.007 0.211", "Si -0.851 0.900 1.792", "H -1.162 -1.797 -1.848", "H 1.518 -2.446 -0.178", "H 1.048 0.132 -2.840", "H -0.332 1.747 -0.449", "H 1.149 1.413 0.467", "H -0.219 -0.029 2.763", "H -0.950 2.239 2.430", "H -2.228 0.418 1.516"], "the reactants' complex": ["O 1.132 0.729 -0.846", "Si -0.322 1.205 -0.268", "O -1.424 0.190 -1.019", "O -0.429 1.027 1.359", "C -0.654 2.963 -0.703", "Si 0.434 4.266 0.097", "F 2.230 -1.344 0.499", "F 0.708 -1.286 2.203", "O -1.141 -2.412 -0.999", "O 1.315 -2.863 -1.509", "O -1.338 -2.859 1.502", "H 1.608 -0.014 -0.412", "H -2.369 0.374 -0.891", "H -0.092 0.197 1.766", "H -0.565 3.065 -1.799", "H -1.704 3.193 -0.449", "H 0.088 5.616 -0.419", "H 0.257 4.274 1.571", "H 1.869 4.014 -0.198", "H 1.491 -1.345 1.372", "H -1.171 -3.780 1.757", "H -1.253 -1.410 -1.061", "H 1.555 -3.798 -1.408", "H 1.757 -2.390 -0.765", "H -0.158 -2.626 -1.243", "H -1.249 -2.647 0.003", "H -0.575 -2.340 1.856"], "saddle 1": ["O -1.105 -2.776 1.149", "Si -0.685 -1.316 0.490", "O -0.231 -0.553 1.955", "O -1.940 -0.282 0.087", "C 0.895 -1.134 -0.467", "Si 0.919 0.175 -1.805", "F -1.461 -2.318 -1.324", "F -0.333 -3.378 -3.084", "O -1.642 2.426 0.397", "O 2.664 2.342 0.937", "O 0.320 1.936 1.964", "H -1.464 -3.389 0.489", "H -0.829 -0.699 2.705", "H -2.387 -0.553 -0.730", "H 1.708 -0.903 0.241", "H 1.144 -2.095 -0.945", "H 0.672 1.527 -1.246", "H -0.106 -0.080 -2.849", "H 2.249 0.202 -2.473", "H 3.119 1.493 0.808", "H -0.430 2.265 1.340", "H -1.859 1.472 0.243", "H 0.167 0.918 2.004", "H 2.609 2.728 0.048", "H -0.807 -2.911 -2.317", "H -2.412 2.800 0.854", "H 1.225 2.102 1.527"], "intermediate 1": ["O -0.183 1.763 -1.439", "Si -0.601 0.332 -0.405", "O -1.179 1.315 0.848", "O 1.067 -0.036 -0.357", "C -1.736 -0.424 -1.689", "Si -0.869 -1.609 -2.849", "F 1.257 3.556 -0.717", "F -0.831 -1.031 0.664", "O 2.049 -0.402 1.986", "O 0.662 -2.539 2.321", "O 0.418 1.223 3.093", "H -0.904 2.113 -1.981", "H -1.224 2.252 0.607", "H 1.612 0.529 -0.925", "H -2.540 -0.989 -1.190", "H -2.210 0.351 -2.314", "H -0.268 -2.748 -2.106", "H 0.220 -0.929 -3.599", "H -1.816 -2.174 -3.848", "H 0.641 2.801 -1.023", "H 0.013 -2.163 1.684", "H 1.758 -0.252 1.012", "H 1.484 0.283 2.513", "H 1.004 -3.344 1.903", "H 1.639 -1.312 2.211", "H 0.754 2.117 3.263", "H -0.217 1.316 2.337"], "saddle 2": ["O 1.091 -1.155 -2.622", "Si 0.777 -1.277 -0.987", "O -0.827 -1.406 -0.485", "O 2.062 -1.228 0.097", "C 0.566 0.842 -0.989", "Si 0.480 2.642 -0.447", "F 0.915 -2.984 -1.004", "F -2.588 0.868 1.844", "O -2.894 0.225 -0.426", "O 1.080 -1.614 2.649", "O 0.030 0.554 1.619", "H 1.247 -2.017 -3.038", "H -1.135 -2.322 -0.403", "H 2.409 -0.348 0.303", "H 1.534 0.927 -1.516", "H -0.223 0.837 -1.761", "H -0.811 2.963 0.213", "H 0.609 3.515 -1.643", "H 1.586 2.976 0.486", "H -0.948 0.635 1.766", "H 0.268 0.568 0.461", "H -2.767 0.979 -1.025", "H -2.097 -0.370 -0.553", "H 0.479 -2.370 2.736", "H 1.578 -1.772 1.816", "H -2.773 0.621 0.836", "H 0.354 -0.290 2.072"], "the products' complex": ["O 1.516 -0.871 -0.026", "Si 0.311 -0.893 1.096", "O -0.746 0.307 0.901", "O -0.297 -2.385 1.129", "C 0.962 2.983 2.665", "Si 1.213 3.212 0.828", "F 0.982 -0.652 2.536", "F -1.240 -1.697 -2.765", "O -2.269 -2.966 -0.544", "O 1.091 -2.035 -2.440", "O -1.725 0.729 -1.523", "H 1.985 -0.034 -0.184", "H -1.134 0.486 -0.005", "H -1.044 -2.635 0.510", "H 0.306 2.123 2.864", "H 1.927 2.809 3.168", "H 2.065 4.403 0.560", "H -0.075 3.408 0.114", "H 1.902 2.040 0.225", "H 1.318 -1.651 -1.553", "H -2.682 0.891 -1.509", "H -2.369 -3.916 -0.707", "H -1.986 -2.586 -1.402", "H 0.501 3.883 3.105", "H 1.305 -2.981 -2.388", "H -0.201 -1.866 -2.632", "H -1.616 -0.108 -2.023"], "saddle 3": ["O -1.949 -1.106 0.102", "Si -1.396 -0.301 -1.188", "O -1.187 1.288 -1.026", "O -2.439 -0.486 -2.430", "C 0.264 -1.095 -1.803", "Si 2.091 -1.716 -1.892", "F -0.642 -0.984 2.318", "F -0.956 2.596 1.168", "O 1.637 2.195 0.789", "O 1.200 -0.413 0.594", "O -1.395 1.192 3.049", "H -1.477 -1.103 0.982", "H -1.123 1.764 -0.149", "H -2.693 -1.378 -2.713", "H -0.191 -2.075 -2.039", "H 0.316 -0.464 -2.709", "H 3.002 -0.571 -1.695", "H 2.295 -2.764 -0.873", "H 2.243 -2.275 -3.252", "H 2.156 2.444 1.568", "H -1.197 1.856 2.212", "H 0.710 2.475 0.987", "H 0.574 -0.650 1.335", "H 1.402 0.568 0.674", "H 0.680 -0.722 -0.601", "H -0.876 1.496 3.813", "H -1.052 0.226 2.780"], "intermediate 2": ["O -1.629 1.419 1.314", "Si -0.399 1.203 0.332", "O 0.648 2.396 0.433", "O -0.634 0.648 -1.150", "C 0.647 -0.490 1.257", "Si 1.570 -1.952 2.102", "F -2.816 -2.284 0.714", "F -3.312 -0.338 1.825", "O 1.358 1.022 -3.105", "O 2.600 2.584 -1.253", "O -2.005 -1.444 -1.684", "H -2.333 0.706 1.513", "H 1.437 2.476 -0.207", "H -1.212 -0.174 -1.364", "H 1.321 -0.290 0.409", "H 0.649 0.241 2.081", "H 1.657 -3.052 1.119", "H 0.784 -2.352 3.287", "H 2.913 -1.468 2.486", "H -3.055 -1.375 1.248", "H -2.796 -1.243 -2.209", "H 1.014 1.508 -3.870", "H 0.581 0.870 -2.526", "H 3.403 2.137 -0.941", "H 2.265 2.032 -2.006", "H -2.343 -1.805 -0.827", "H -0.315 -0.973 1.021"], "held point 1": ["O -1.524 -1.984 -1.310", "Si -1.544 -0.661 -0.479", "O -0.956 0.665 -1.100", "O -2.185 -0.682 0.952", "C 1.509 -0.621 1.161", "Si 3.063 -0.704 2.200", "F -1.998 1.313 2.320", "F -0.507 1.178 4.180", "O 0.211 0.445 -3.717", "O -0.949 2.723 0.328", "O -0.557 -2.130 -3.586", "H -1.101 -2.071 -2.291", "H -0.944 1.566 -0.548", "H -2.137 0.166 1.577", "H 1.757 -0.363 0.119", "H 0.995 -1.597 1.174", "H 2.741 -1.059 3.608", "H 4.001 -1.730 1.670", "H 3.767 0.606 2.203", "H -1.128 1.230 3.407", "H 0.827 0.146 1.562", "H -0.266 0.978 -4.373", "H -0.166 0.708 -2.853", "H -1.545 3.414 -0.004", "H -1.369 2.376 1.156", "H -0.220 -1.206 -3.755", "H 0.224 -2.707 -3.601"], "intermediate 3": ["O -0.153 -0.068 1.191", "Si 1.174 -0.829 0.748", "O 1.242 -2.405 0.634", "O 2.538 -0.172 1.223", "C -1.056 0.297 -2.260", "Si 0.716 0.656 -1.900", "F -2.571 -2.979 -0.580", "F -0.497 -3.909 -0.237", "O -2.559 -0.813 0.969", "O 2.677 2.341 1.748", "O -0.022 2.679 1.842", "H -0.388 3.199 1.109", "H 0.496 -3.020 0.275", "H -2.623 -1.598 0.371", "H -1.171 -0.722 -2.661", "H -1.418 1.015 -3.015", "H 1.000 1.888 -1.142", "H 1.213 -0.478 -0.936", "H 1.667 0.441 -3.011", "H -1.608 -3.420 -0.429", "H -1.667 0.401 -1.351", "H -0.198 1.745 1.600", "H -1.129 -0.399 1.079", "H 3.063 2.830 1.005", "H 2.619 0.828 1.427", "H 1.720 2.603 1.769", "H -3.066 -0.112 0.531"], "saddle 4": ["O 0.111 1.185 1.518", "Si 0.322 -0.164 0.701", "O -0.103 -1.565 1.354", "O 0.398 -0.062 -0.881", "C 3.377 1.694 -0.086", "Si 3.378 -0.059 0.486", "F -2.562 -1.343 2.284", "F -2.601 0.033 0.436", "O -3.030 -1.459 -1.737", "O -0.464 -1.935 -2.385", "O -1.973 2.563 0.873", "H -0.633 1.833 1.267", "H -0.955 -1.625 1.857", "H -3.538 -2.232 -1.447", "H 3.124 2.371 0.745", "H 2.662 1.841 -0.908", "H 4.203 -0.352 1.675", "H 3.476 -1.100 -0.554", "H 1.967 -0.357 1.112", "H -2.655 -0.697 1.451", "H 4.388 1.945 -0.448", "H -1.894 3.082 0.058", "H -2.419 1.722 0.613", "H -1.443 -1.832 -2.228", "H 0.102 -0.825 -1.503", "H -0.327 -1.751 -3.327", "H -2.911 -0.908 -0.926"], "saddle 5": ["O 0.997 -0.806 0.052", "Si -0.461 -0.277 -0.287", "O -1.218 -1.017 -1.482", "O -0.896 1.220 0.017", "C -1.633 -1.291 1.380", "Si -2.728 -2.156 2.686", "F 1.013 1.041 -2.446", "F 2.510 2.330 -1.267", "O 0.743 3.130 0.555", "O 3.037 0.611 0.687", "O 0.231 -1.245 -3.640", "H 1.777 -0.229 0.371", "H -0.699 -1.201 -2.332", "H -0.253 1.973 0.269", "H -0.989 -0.636 1.984", "H -2.394 -0.778 0.769", "H -1.845 -2.906 3.605", "H -3.483 -1.116 3.420", "H -3.653 -3.073 1.984", "H 1.730 1.642 -1.919", "H -1.123 -2.141 0.902", "H 0.348 3.989 0.337", "H 1.443 2.978 -0.127", "H 2.959 1.077 1.534", "H 2.968 1.313 -0.007", "H 0.861 -1.983 -3.627", "H 0.757 -0.449 -3.418"], "intermediate 4": ["O -1.219 1.313 -1.576", "Si -1.288 0.204 -0.325", "O 0.541 0.709 -0.047", "O -0.726 -1.364 -0.603", "C -1.683 0.732 1.421", "Si -2.119 2.543 1.590", "F -2.902 -0.245 -0.710", "F 2.986 -2.561 0.532", "O 1.855 -0.462 1.925", "O 2.193 0.434 -2.111", "O 1.634 -2.210 -1.447", "H -2.037 1.356 -2.092", "H 1.146 0.676 -0.846", "H 0.719 -1.932 -1.145", "H -2.543 0.151 1.791", "H -0.833 0.535 2.096", "H -2.470 2.879 2.996", "H -3.286 2.894 0.739", "H -0.984 3.415 1.189", "H 2.123 -0.545 -2.121", "H 1.521 -2.995 -2.006", "H 1.239 -0.810 2.588", "H 1.025 0.258 0.708", "H 1.820 0.726 -2.958", "H -1.431 -1.994 -0.817", "H 2.289 -1.252 1.538", "H 2.429 -2.452 -0.310"]}, "run_times": ["search by a learned potential (OrbMol-v2) plus a model of solvation (27 atoms): 915 s on 32 vCPUs (AMD EPYC).", "convergence of saddles, with the descents to their ends, by B3LYP-D4 in C-PCM water, in PySCF, 16 runs (27 atoms): 84 to 1,256 s each on 8 vCPUs (AMD EPYC, Intel Xeon).", "relaxation of the lowest candidates by B3LYP-D4 in C-PCM water, in PySCF, 6 runs (27 atoms): 340 to 544 s each on 8 vCPUs (AMD EPYC, Intel Xeon).", "vibrations by B3LYP-D4 in C-PCM water, in PySCF, 12 runs (27 atoms): 728 to 1,233 s each on 16 vCPUs (AMD EPYC, Intel Xeon).", "def2-TZVPD single points in PySCF, in four functionals in SMD water, and in ωB97M-V also in C-PCM and a vacuum, 19 runs (2 to 27 atoms): 11 to 1,109 s each on 4 vCPUs (AMD EPYC, Intel Xeon).", "search by a learned potential (OrbMol-v2) plus a model of solvation, 2 runs (13 to 14 atoms): 36 to 159 s each on 16 vCPUs (AMD EPYC).", "relaxation of the lowest candidates by B3LYP-D4 in C-PCM water, in PySCF, 5 runs (2 to 14 atoms): 12 to 429 s each on 4 vCPUs (AMD EPYC, Intel Xeon).", "vibrations by B3LYP-D4 in C-PCM water, in PySCF, 5 runs (2 to 14 atoms): 7 to 440 s each on 4 vCPUs (AMD EPYC, Intel Xeon).", "search by a learned potential (OrbMol-v2) plus a model of solvation, 3 runs (2 to 8 atoms): 11 to 142 s each on 4 vCPUs (AMD EPYC, Intel Xeon).", "ωB97M-V/def2-QZVPPD single point in SMD water, in PySCF, 12 runs (27 atoms): 220 to 472 s each on 16 vCPUs (AMD EPYC, Intel Xeon).", "ωB97M-V/def2-QZVPPD single point in SMD water, in PySCF, 2 runs (13 to 14 atoms): 82 to 147 s each on 4 vCPUs (Intel Xeon)."]}